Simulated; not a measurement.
{"material": "ErPt₃ on β-Ga₂O₃(001)", "family": "contacts to zinc oxide and gallium oxide", "design": {"semiconductor": "beta-Ga2O3", "face": "(001)", "contact": "ErPt3"}, "name": "ErPt₃ on β-Ga₂O₃(001)", "semiconductor": "beta-Ga2O3", "semiconductor_face": "(001)", "contact": "ErPt3", "contact_structure": "relaxed from COD 1524324", "contact_space_group": "Pm-3m", "spin": "none, so any magnetic order is left out", "terminating_element": null, "segregated_element": null, "method": "Periodic cells of alternating semiconductor and contact, each with two interfaces and its own orientation of the contact, which takes the strain. The learned potential PET-MAD chose each cell's endings and arrangement. Our DFT code then relaxed all but the semiconductor's middle in r²SCAN (PAW, 480 eV). A barrier joins r²SCAN's Fermi level to the bulk's HSE06 band edges through the electrostatic potential in that middle. It and the interface energy are means of the cell's two interfaces. The interface energy is against the bulk semiconductor and the strained contact, whose strain energy is the learned potential's, at the chemical potentials given, which are in the middle of any range that is left free, and against the pure element for any added atoms. That with no reservoir has each cell at the potentials that favour it least, of those that the two crystals allow. A relaxation has settled once its forces are under 0.12 eV/Å and the next step promises under 0.03 eV, or once they are under 0.35 eV/Å and two steps have gained under 0.03 eV.", "check_against_measurements": {"summary": "This method failed its comparison with measurements on such contacts. Against published electron barriers of 28 contacts on ZnO and β-Ga₂O₃, it was 0.57 eV off (root mean square), and 0.28 eV too low on average. The difference between two contacts was 0.75 eV off, which is worse than the 0.25 eV of predicting none, as it makes barriers vary with the metal far more than measured ones do. Compounds and interface energies are unchecked. That comparison came before the search was made to favour stoichiometric faces, and a rerun of most of its cases was still worse than predicting none. The calculated gaps of ZnO and β-Ga₂O₃ are only 2.50 and 4.19 eV, against a measured 3.35 (as quoted in Allen's thesis, University of Canterbury, 2008) and 4.88 (as quoted by Mock et al., Physical Review B 96, 245205, 2017), so hole barriers are probably too low. So these values are this method's, and aren't known to be a real contact's.", "properties": {}}, "known_limit": "Where our DFT code holds a lanthanide's 4f shell in the core, it uses pslibrary's PAW files with an added f projector. That projector was set by agreement with VASP, so a repeat in VASP isn't wholly independent.", "notes": ["the 4f electrons of Er are held in the core, as for a trivalent atom", "every interface is clean and at 0 K; the search lets the outer 3 to 4 Å of each crystal mix, which for a reactive metal can take up most or all of the contact, as that may be only 11 Å thick", "the search is short and can miss the lowest arrangement, and the barriers have no image lowering or band bending", "the k-mesh is shifted to leave out the zone's centre, so states at a band's very edge aren't sampled; a negative barrier means that the Fermi level lies in the band, and its size is rough", "the learned potential was given Y in place of Er", "in choosing the cells, any more or less O than a stoichiometric face has was priced at whichever end of the semiconductor's range of chemical potentials favours it least"], "caution": "Some of these results are doubtful; see the notes after them.", "electron_barrier_eV": 0.08, "hole_barrier_eV": 4.11, "hse06_band_gap_eV": 4.19, "interface_energy_J_per_m2": 0.42, "interface_energy_with_no_reservoir_J_per_m2": 1.95, "values_are": "means over the cells", "cells_without_a_result": 0, "barrier_standard_error_eV": 0.23, "barrier_standard_error_is": "from the difference between a cell's two interfaces", "chemical_potentials_against_the_elements_eV": {"Ga": -2.61, "O": -1.74, "Er": -2.31, "Pt": -0.77}, "cells": [{"contact_face": "(100)", "contact_strains_percent": [6.6, 5.7], "area_angstrom2": 74.5, "formula": "Er18Ga64O96Pt37", "electron_barrier_eV": -0.03, "hole_barrier_eV": 4.22, "interface_energy_J_per_m2": 0.26, "rough_electron_barriers_at_the_semiconductors_upper_and_lower_faces_from_the_field_in_its_middle_eV": [-0.48, 0.41], "k_mesh": [4, 2, 1], "largest_force_eV_per_angstrom": 0.088, "relaxation_settled": true, "thickest_mixed_layer_angstrom": 3.3, "contact_atoms": 55, "contact_atoms_over_3.6_angstrom_from_the_semiconductors": 28, "structure_from_the_learned_potential": {"lattice_angstrom": [[-6.077, 0.0, 0.0], [0.0, -12.256, 0.0], [2.141, 1.584, 37.277]], "species": ["Pt", "Pt", "Pt", "Pt", "Pt", "Pt", "Pt", "Ga", "Pt", "Pt", "Ga", "Er", "Er", "Ga", "O", "Er", "O", "O", "O", "Er", "O", "O", "O", "O", "Ga", "Ga", "Ga", "Ga", "Ga", "O", "O", "O", "O", "O", "O", "O", "O", "Ga", "Ga", "Ga", "Ga", "O", "O", "O", "O", "Ga", "Ga", "Ga", "Ga", "O", "O", "O", "O", "O", "O", "O", "O", "Ga", "Ga", "Ga", "Ga", "O", "O", "O", "O", "Ga", "Ga", "Ga", "Ga", "O", "O", "O", "O", "O", "O", "O", "O", "Ga", "Ga", "Ga", "Ga", "O", "O", "O", "O", "Ga", "Ga", "Ga", "Ga", "O", "O", "O", "O", "O", "O", "O", "O", "Ga", "Ga", "Ga", "Ga", "O", "O", "O", "O", "Ga", "Ga", "Ga", "Ga", "O", "O", "O", "O", "O", "O", "O", "O", "Ga", "Ga", "Ga", "Ga", "O", "O", "O", "O", "Ga", "Ga", "Ga", "Ga", "O", "O", "O", "O", "O", "O", "O", "O", "Ga", "Ga", "Ga", "Ga", "O", "O", "O", "O", "Ga", "Ga", "Ga", "Ga", "O", "O", "O", "O", "O", "O", "O", "O", "Ga", "Ga", "Ga", "Ga", "O", "O", "Er", "Er", "O", "O", "Ga", "O", "O", "Ga", "O", "O", "Ga", "Ga", "Er", "Er", "Pt", "Pt", "Er", "Er", "Pt", "Pt", "Pt", "Pt", "Pt", "Pt", "Pt", "Pt", "Pt", "Pt", "Pt", "Pt", "Pt", "Pt", "Er", "Er", "Er", "Er", "Pt", "Pt", "Pt", "Pt", "Pt", "Pt", "Pt", "Pt", "Pt", "Pt", "Pt", "Pt", "Er", "Er", "Er", "Er"], "cartesian_positions_angstrom": [[-2.672, -9.535, -13.639], [-0.141, -6.307, -14.305], [-5.8, -13.122, -14.394], [-3.018, -6.663, -14.298], [-5.912, -3.568, -14.466], [-2.351, -12.335, -13.734], [-3.621, -2.465, -13.746], [-2.08, -4.351, -13.884], [-0.185, -10.589, -13.631], [-4.987, -8.373, -13.39], [-4.489, 0.249, -12.573], [-4.623, -5.202, -12.298], [-1.514, -7.366, -12.035], [-1.602, -10.822, -11.604], [0.024, -6.208, -10.81], [-2.937, -2.217, -10.869], [-4.509, -0.383, -10.76], [-3.09, -6.243, -10.805], [-1.589, -0.297, -10.681], [-4.65, -8.921, -10.576], [-2.993, -10.262, -10.391], [-0.145, -10.341, -10.385], [-4.528, -3.867, -10.407], [-1.527, -3.829, -10.268], [-6.053, -12.086, -9.628], [-1.573, -5.658, -9.544], [-6.033, -3.289, -9.515], [-4.519, -5.763, -9.451], [-3.035, -11.875, -9.39], [-4.599, -7.552, -8.788], [0.018, -1.615, -8.772], [-1.458, -7.41, -8.778], [-3.056, -1.49, -8.736], [-6.035, -5.008, -8.413], [-4.595, -11.662, -8.199], [-3.065, -5.428, -8.192], [-1.491, -11.709, -8.148], [-2.997, -7.447, -7.481], [-0.029, -7.565, -7.451], [-4.53, -1.287, -7.392], [-1.55, -1.29, -7.391], [-3.034, -9.389, -7.268], [-0.001, -9.426, -7.237], [-4.556, -3.194, -7.12], [-1.517, -3.205, -7.128], [-1.525, -10.369, -6.839], [-4.549, -10.349, -6.824], [-3.04, -4.18, -6.806], [0.005, -4.146, -6.714], [-4.575, -7.074, -6.31], [-3.043, -0.868, -6.237], [-1.501, -7.04, -6.273], [0.002, -0.926, -6.27], [-4.556, -10.766, -5.056], [-3.038, -4.649, -5.048], [-1.521, -10.758, -5.057], [0.0, -4.694, -5.018], [-4.557, -7.505, -4.484], [-3.038, -1.377, -4.484], [-1.519, -7.505, -4.484], [0.0, -1.377, -4.484], [-4.557, -2.371, -4.196], [-3.038, -8.498, -4.196], [-1.519, -2.371, -4.196], [0.0, -8.498, -4.196], [-4.557, -4.28, -3.866], [-3.038, -10.408, -3.866], [-1.519, -4.28, -3.866], [0.0, -10.408, -3.866], [-4.557, -6.171, -3.178], [-3.038, -0.043, -3.178], [-1.519, -6.171, -3.178], [0.0, -0.043, -3.178], [-4.557, -10.242, -2.462], [-3.038, -4.115, -2.462], [-1.519, -10.242, -2.462], [0.0, -4.115, -2.462], [-4.557, -12.133, -1.775], [-3.038, -6.005, -1.775], [-1.519, -12.133, -1.775], [0.0, -6.005, -1.775], [-4.557, -1.787, -1.445], [-3.038, -7.915, -1.445], [-1.519, -1.787, -1.445], [0.0, -7.915, -1.445], [-4.557, -8.908, -1.156], [-3.038, -2.78, -1.156], [-1.519, -8.908, -1.156], [0.0, -2.78, -1.156], [-4.557, -5.652, -0.616], [-3.038, -11.78, -0.616], [-1.519, -5.652, -0.616], [0.0, -11.78, -0.616], [-4.557, -9.376, 0.616], [-3.038, -3.248, 0.616], [-1.519, -9.376, 0.616], [0.0, -3.248, 0.616], [-4.557, -6.119, 1.156], [-3.038, -12.247, 1.156], [-1.519, -6.119, 1.156], [0.0, -12.247, 1.156], [-4.557, -0.985, 1.445], [-3.038, -7.113, 1.445], [-1.519, -0.985, 1.445], [0.0, -7.113, 1.445], [-4.557, -2.894, 1.775], [-3.038, -9.022, 1.775], [-1.519, -2.894, 1.775], [0.0, -9.022, 1.775], [-4.557, -4.785, 2.462], [-3.038, -10.913, 2.462], [-1.519, -4.785, 2.462], [0.0, -10.913, 2.462], [-4.557, -8.857, 3.178], [-3.038, -2.729, 3.178], [-1.519, -8.857, 3.178], [0.0, -2.729, 3.178], [-4.557, -10.747, 3.866], [-3.038, -4.619, 3.866], [-1.519, -10.747, 3.866], [0.0, -4.619, 3.866], [-4.557, -0.401, 4.196], [-3.038, -6.529, 4.196], [-1.519, -0.401, 4.196], [0.0, -6.529, 4.196], [-4.557, -7.522, 4.484], [-3.038, -1.394, 4.484], [-1.519, -7.522, 4.484], [0.0, -1.394, 4.484], [-4.545, -4.262, 5.068], [-3.017, -10.406, 5.078], [-1.541, -4.276, 5.079], [-0.012, -10.395, 5.068], [-4.645, -8.018, 6.238], [-3.018, -1.708, 6.357], [-1.541, -7.838, 6.352], [0.085, -1.893, 6.239], [-2.974, -10.965, 6.792], [-1.583, -4.824, 6.798], [-6.066, -10.798, 6.824], [-4.567, -4.664, 6.824], [-0.006, -5.634, 7.254], [-4.551, -11.767, 7.258], [-1.448, -11.828, 7.356], [-3.109, -5.695, 7.351], [-3.151, -7.632, 7.318], [-1.405, -1.51, 7.326], [-4.539, -1.43, 7.536], [-6.099, -7.552, 7.536], [-2.94, -9.563, 8.093], [-1.618, -3.427, 8.108], [-4.471, -3.367, 8.204], [-0.084, -9.499, 8.199], [-4.534, -7.572, 8.701], [-0.018, -1.443, 8.709], [-1.51, -7.303, 9.159], [-3.035, -1.168, 9.196], [-4.513, -9.573, 9.201], [-0.036, -3.443, 9.214], [-1.773, -9.081, 9.612], [-2.777, -2.945, 9.648], [-5.876, -5.101, 10.07], [-4.763, -11.22, 10.084], [-3.948, -6.233, 10.349], [-0.622, -0.11, 10.356], [-3.448, -8.941, 10.7], [-1.097, -2.812, 10.712], [-1.01, -6.335, 10.919], [-0.904, -9.99, 10.929], [-3.674, -3.842, 10.957], [-3.561, -0.204, 10.95], [-5.518, -7.344, 11.375], [-5.134, -1.202, 11.407], [-5.265, -9.279, 11.743], [-5.379, -3.134, 11.789], [-2.252, -9.668, 13.007], [-2.322, -3.539, 13.076], [-2.293, -0.313, 13.11], [-2.28, -6.451, 13.082], [-5.362, -6.622, 13.528], [-5.312, -0.474, 13.557], [-5.267, -9.713, 14.002], [-5.398, -3.565, 14.057], [-0.988, -1.839, 15.269], [-3.593, -8.013, 15.207], [-3.646, -5.177, 15.264], [-0.944, -11.24, 15.291], [-3.679, -1.919, 15.318], [-0.901, -8.094, 15.279], [-3.632, -11.302, 15.349], [-0.933, -5.232, 15.348], [-5.359, -3.563, 17.04], [-2.327, -0.451, 17.412], [-5.315, -9.643, 17.073], [-2.251, -6.651, 17.363], [-2.314, -3.601, 17.279], [-5.359, -0.408, 17.235], [-2.297, -9.622, 17.31], [-5.275, -6.669, 17.241], [-3.958, -2.086, 19.092], [-0.757, -11.059, 19.211], [-3.761, -8.161, 19.288], [-0.657, -5.144, 19.184], [-3.83, -5.167, 19.22], [-0.742, -2.046, 19.075], [-3.891, -11.068, 19.185], [-0.674, -8.166, 19.271], [-5.398, -3.498, 20.958], [-2.414, -0.497, 20.773], [-5.232, -9.71, 21.17], [-2.187, -6.601, 21.09], [-2.254, -3.494, 21.0], [-5.618, -0.463, 21.184], [-2.129, -9.603, 21.402], [-5.196, -6.784, 21.337]]}, "structure_relaxed_in_r2scan": {"lattice_angstrom": [[-6.077, 0.0, 0.0], [0.0, -12.256, 0.0], [2.139, 1.573, 37.002]], "species": ["Pt", "Pt", "Pt", "Pt", "Pt", "Pt", "Pt", "Ga", "Pt", "Pt", "Ga", "Er", "Er", "Ga", "O", "Er", "O", "O", "O", "Er", "O", "O", "O", "O", "Ga", "Ga", "Ga", "Ga", "Ga", "O", "O", "O", "O", "O", "O", "O", "O", "Ga", "Ga", "Ga", "Ga", "O", "O", "O", "O", "Ga", "Ga", "Ga", "Ga", "O", "O", "O", "O", "O", "O", "O", "O", "Ga", "Ga", "Ga", "Ga", "O", "O", "O", "O", "Ga", "Ga", "Ga", "Ga", "O", "O", "O", "O", "O", "O", "O", "O", "Ga", "Ga", "Ga", "Ga", "O", "O", "O", "O", "Ga", "Ga", "Ga", "Ga", "O", "O", "O", "O", "O", "O", "O", "O", "Ga", "Ga", "Ga", "Ga", "O", "O", "O", "O", "Ga", "Ga", "Ga", "Ga", "O", "O", "O", "O", "O", "O", "O", "O", "Ga", "Ga", "Ga", "Ga", "O", "O", "O", "O", "Ga", "Ga", "Ga", "Ga", "O", "O", "O", "O", "O", "O", "O", "O", "Ga", "Ga", "Ga", "Ga", "O", "O", "O", "O", "Ga", "Ga", "Ga", "Ga", "O", "O", "O", "O", "O", "O", "O", "O", "Ga", "Ga", "Ga", "Ga", "O", "O", "Er", "Er", "O", "O", "Ga", "O", "O", "Ga", "O", "O", "Ga", "Ga", "Er", "Er", "Pt", "Pt", "Er", "Er", "Pt", "Pt", "Pt", "Pt", "Pt", "Pt", "Pt", "Pt", "Pt", "Pt", "Pt", "Pt", "Pt", "Pt", "Er", "Er", "Er", "Er", "Pt", "Pt", "Pt", "Pt", "Pt", "Pt", "Pt", "Pt", "Pt", "Pt", "Pt", "Pt", "Er", "Er", "Er", "Er"], "cartesian_positions_angstrom": [[-2.625, -9.51, -13.692], [-0.049, -6.314, -14.291], [-5.842, -13.085, -14.354], [-3.016, -6.617, -14.278], [-5.904, -3.54, -14.364], [-2.335, -12.296, -13.689], [-3.603, -2.418, -13.658], [-2.081, -4.328, -13.845], [-0.117, -10.519, -13.557], [-4.902, -8.332, -13.253], [-4.48, 0.188, -12.556], [-4.591, -5.167, -12.31], [-1.469, -7.305, -12.128], [-1.629, -10.755, -11.596], [0.024, -6.151, -10.794], [-2.925, -2.214, -10.871], [-4.518, -0.419, -10.708], [-3.045, -6.215, -10.788], [-1.612, -0.296, -10.646], [-4.684, -8.952, -10.565], [-3.043, -10.268, -10.348], [-0.16, -10.344, -10.31], [-4.5, -3.851, -10.391], [-1.542, -3.79, -10.222], [-6.069, -12.1, -9.645], [-1.556, -5.656, -9.584], [-6.019, -3.282, -9.542], [-4.507, -5.763, -9.488], [-3.053, -11.896, -9.4], [-4.594, -7.551, -8.784], [0.012, -1.629, -8.732], [-1.441, -7.39, -8.744], [-3.061, -1.511, -8.706], [-6.017, -4.987, -8.404], [-4.596, -11.672, -8.159], [-3.07, -5.434, -8.172], [-1.513, -11.713, -8.114], [-2.991, -7.418, -7.496], [-0.018, -7.55, -7.458], [-4.533, -1.284, -7.393], [-1.558, -1.293, -7.398], [-3.034, -9.36, -7.2], [0.002, -9.406, -7.167], [-4.551, -3.18, -7.036], [-1.522, -3.198, -7.047], [-1.526, -10.365, -6.847], [-4.544, -10.351, -6.827], [-3.042, -4.184, -6.807], [0.006, -4.151, -6.719], [-4.576, -7.056, -6.288], [-3.046, -0.856, -6.214], [-1.497, -7.027, -6.25], [-0.003, -0.916, -6.248], [-4.555, -10.748, -5.033], [-3.039, -4.642, -5.023], [-1.52, -10.738, -5.036], [0.001, -4.676, -4.996], [-4.557, -7.505, -4.484], [-3.038, -1.377, -4.484], [-1.519, -7.505, -4.484], [0.0, -1.377, -4.484], [-4.557, -2.371, -4.196], [-3.038, -8.498, -4.196], [-1.519, -2.371, -4.196], [0.0, -8.498, -4.196], [-4.557, -4.28, -3.866], [-3.038, -10.408, -3.866], [-1.519, -4.28, -3.866], [0.0, -10.408, -3.866], [-4.557, -6.171, -3.178], [-3.038, -0.043, -3.178], [-1.519, -6.171, -3.178], [0.0, -0.043, -3.178], [-4.557, -10.242, -2.462], [-3.038, -4.115, -2.462], [-1.519, -10.242, -2.462], [0.0, -4.115, -2.462], [-4.557, -12.133, -1.775], [-3.038, -6.005, -1.775], [-1.519, -12.133, -1.775], [0.0, -6.005, -1.775], [-4.557, -1.787, -1.445], [-3.038, -7.915, -1.445], [-1.519, -1.787, -1.445], [0.0, -7.915, -1.445], [-4.557, -8.908, -1.156], [-3.038, -2.78, -1.156], [-1.519, -8.908, -1.156], [0.0, -2.78, -1.156], [-4.557, -5.652, -0.616], [-3.038, -11.78, -0.616], [-1.519, -5.652, -0.616], [0.0, -11.78, -0.616], [-4.557, -9.376, 0.616], [-3.038, -3.248, 0.616], [-1.519, -9.376, 0.616], [0.0, -3.248, 0.616], [-4.557, -6.119, 1.156], [-3.038, -12.247, 1.156], [-1.519, -6.119, 1.156], [0.0, -12.247, 1.156], [-4.557, -0.985, 1.445], [-3.038, -7.113, 1.445], [-1.519, -0.985, 1.445], [0.0, -7.113, 1.445], [-4.557, -2.894, 1.775], [-3.038, -9.022, 1.775], [-1.519, -2.894, 1.775], [0.0, -9.022, 1.775], [-4.557, -4.785, 2.462], [-3.038, -10.913, 2.462], [-1.519, -4.785, 2.462], [0.0, -10.913, 2.462], [-4.557, -8.857, 3.178], [-3.038, -2.729, 3.178], [-1.519, -8.857, 3.178], [0.0, -2.729, 3.178], [-4.557, -10.747, 3.866], [-3.038, -4.619, 3.866], [-1.519, -10.747, 3.866], [0.0, -4.619, 3.866], [-4.557, -0.401, 4.196], [-3.038, -6.529, 4.196], [-1.519, -0.401, 4.196], [0.0, -6.529, 4.196], [-4.557, -7.522, 4.484], [-3.038, -1.394, 4.484], [-1.519, -7.522, 4.484], [0.0, -1.394, 4.484], [-4.55, -4.272, 5.033], [-3.022, -10.41, 5.04], [-1.535, -4.28, 5.042], [-0.007, -10.402, 5.034], [-4.606, -8.006, 6.236], [-3.018, -1.754, 6.323], [-1.538, -7.884, 6.32], [0.049, -1.88, 6.236], [-2.984, -10.934, 6.786], [-1.573, -4.798, 6.792], [-6.059, -10.812, 6.811], [-4.575, -4.68, 6.81], [-0.011, -5.668, 7.169], [-4.546, -11.799, 7.17], [-1.46, -11.821, 7.272], [-3.098, -5.689, 7.272], [-3.115, -7.618, 7.372], [-1.439, -1.495, 7.374], [-4.538, -1.45, 7.534], [-6.094, -7.575, 7.533], [-2.964, -9.583, 8.106], [-1.595, -3.449, 8.117], [-4.506, -3.377, 8.154], [-0.053, -9.508, 8.155], [-4.534, -7.544, 8.721], [-0.017, -1.412, 8.722], [-1.558, -7.344, 9.048], [-2.993, -1.21, 9.071], [-4.535, -9.593, 9.212], [-0.016, -3.458, 9.217], [-1.816, -9.076, 9.644], [-2.733, -2.939, 9.676], [-5.883, -5.137, 10.026], [-4.761, -11.267, 10.03], [-4.006, -6.241, 10.407], [-0.565, -0.126, 10.412], [-3.491, -8.973, 10.72], [-1.053, -2.828, 10.722], [-1.042, -6.292, 10.934], [-0.877, -9.961, 10.924], [-3.702, -3.814, 10.942], [-3.531, -0.164, 10.952], [-5.552, -7.336, 11.394], [-5.099, -1.196, 11.424], [-5.301, -9.238, 11.798], [-5.358, -3.101, 11.833], [-2.272, -9.657, 13.043], [-2.321, -3.534, 13.116], [-2.213, -0.317, 13.028], [-2.362, -6.448, 13.009], [-5.369, -6.602, 13.544], [-5.291, -0.46, 13.569], [-5.275, -9.696, 14.035], [-5.388, -3.546, 14.082], [-0.98, -1.832, 15.209], [-3.606, -7.999, 15.162], [-3.656, -5.174, 15.223], [-0.94, -11.251, 15.23], [-3.667, -1.898, 15.254], [-0.92, -8.061, 15.199], [-3.612, -11.283, 15.26], [-0.954, -5.21, 15.26], [-5.357, -3.555, 16.923], [-2.325, -0.435, 17.296], [-5.316, -9.622, 16.95], [-2.257, -6.645, 17.255], [-2.305, -3.588, 17.184], [-5.344, -0.385, 17.129], [-2.297, -9.62, 17.21], [-5.296, -6.643, 17.146], [-3.952, -2.046, 18.946], [-0.752, -11.072, 19.049], [-3.78, -8.163, 19.118], [-0.664, -5.119, 19.047], [-3.816, -5.143, 19.064], [-0.733, -2.029, 18.926], [-3.899, -11.075, 19.056], [-0.668, -8.168, 19.107], [-5.379, -3.486, 20.784], [-2.382, -0.487, 20.621], [-5.236, -9.664, 21.011], [-2.193, -6.621, 20.899], [-2.26, -3.44, 20.796], [-5.597, -0.457, 20.969], [-2.139, -9.617, 21.153], [-5.202, -6.737, 21.078]]}}, {"contact_face": "(110)", "contact_strains_percent": [5.7, 0.5], "area_angstrom2": 74.5, "formula": "Er18Ga64O96Pt34", "electron_barrier_eV": 0.19, "hole_barrier_eV": 3.99, "interface_energy_J_per_m2": 0.57, "rough_electron_barriers_at_the_semiconductors_upper_and_lower_faces_from_the_field_in_its_middle_eV": [0.12, 0.27], "k_mesh": [4, 2, 1], "largest_force_eV_per_angstrom": 0.076, "relaxation_settled": true, "thickest_mixed_layer_angstrom": 2.8, "contact_atoms": 52, "contact_atoms_over_3.6_angstrom_from_the_semiconductors": 33, "structure_from_the_learned_potential": {"lattice_angstrom": [[-6.077, 0.0, 0.0], [0.0, -12.256, 0.0], [2.705, 5.985, 36.837]], "species": ["Pt", "Er", "Pt", "Pt", "Er", "Er", "Pt", "Pt", "Pt", "Pt", "Pt", "Pt", "Er", "Er", "Er", "Pt", "Pt", "Er", "Er", "O", "O", "O", "O", "O", "Ga", "Ga", "Ga", "Ga", "O", "O", "O", "Ga", "Ga", "Ga", "Ga", "O", "O", "O", "O", "O", "O", "O", "O", "Ga", "Ga", "Ga", "Ga", "O", "O", "O", "O", "Ga", "Ga", "Ga", "Ga", "O", "O", "O", "O", "O", "O", "O", "O", "Ga", "Ga", "Ga", "Ga", "O", "O", "O", "O", "Ga", "Ga", "Ga", "Ga", "O", "O", "O", "O", "O", "O", "O", "O", "Ga", "Ga", "Ga", "Ga", "O", "O", "O", "O", "Ga", "Ga", "Ga", "Ga", "O", "O", "O", "O", "O", "O", "O", "O", "Ga", "Ga", "Ga", "Ga", "O", "O", "O", "O", "Ga", "Ga", "Ga", "Ga", "O", "O", "O", "O", "O", "O", "O", "O", "Ga", "Ga", "Ga", "Ga", "O", "O", "O", "O", "Ga", "Ga", "Ga", "Ga", "O", "O", "O", "O", "O", "O", "O", "O", "Ga", "Ga", "Ga", "Ga", "O", "O", "O", "Ga", "O", "Ga", "Ga", "Ga", "O", "O", "O", "O", "O", "O", "O", "O", "Ga", "Ga", "Ga", "Er", "O", "Ga", "O", "Ga", "O", "Ga", "O", "O", "O", "O", "O", "Er", "Ga", "Er", "Pt", "Ga", "Er", "Pt", "Pt", "Pt", "Pt", "Pt", "Er", "Er", "Er", "Pt", "Pt", "Pt", "Pt", "Pt", "Pt", "Pt", "Pt", "Pt", "Pt", "Pt", "Er", "Er", "Er", "Pt", "Pt", "Pt", "Pt", "Pt", "Pt"], "cartesian_positions_angstrom": [[-3.961, -3.309, -15.802], [-0.824, -11.462, -15.722], [-3.838, -11.499, -15.722], [-3.845, -7.45, -15.798], [-0.847, -3.318, -15.626], [-0.802, -7.479, -15.551], [-2.557, -1.32, -14.471], [-2.604, -5.343, -14.494], [-5.318, -5.398, -14.348], [-5.062, -9.568, -14.242], [-5.434, -1.122, -14.219], [-2.309, -9.55, -14.137], [-4.176, -3.264, -12.88], [-3.688, -7.269, -12.743], [-3.51, -11.776, -12.646], [-0.506, -8.321, -12.389], [-1.213, -2.2, -12.399], [-0.411, -11.116, -12.12], [-1.133, -5.059, -12.112], [-2.01, -11.909, -10.989], [-2.954, -6.023, -10.91], [-4.828, -11.962, -10.808], [-5.964, -5.839, -10.572], [-4.34, -3.488, -10.514], [-6.034, -2.622, -10.354], [-4.965, -8.777, -10.348], [-2.675, -2.552, -10.342], [-1.746, -8.725, -10.336], [-3.323, -9.739, -10.071], [-0.284, -10.02, -9.898], [-1.401, -3.846, -9.763], [-4.384, -5.735, -9.633], [-3.139, -11.638, -9.509], [-1.383, -5.668, -9.27], [-6.052, -11.763, -9.264], [-3.031, -1.363, -8.912], [-4.606, -7.571, -8.878], [-6.07, -1.41, -8.875], [-1.566, -7.562, -8.829], [-3.069, -5.493, -8.178], [-1.562, -11.63, -8.133], [-4.53, -11.612, -8.093], [-6.038, -5.526, -7.986], [-1.554, -1.293, -7.44], [-3.041, -7.454, -7.453], [-4.549, -1.316, -7.441], [-6.048, -7.411, -7.405], [-4.572, -3.214, -7.258], [-3.022, -9.354, -7.193], [-6.063, -9.336, -7.168], [-1.549, -3.185, -7.123], [-3.066, -4.176, -6.817], [-1.505, -10.292, -6.792], [-0.017, -4.141, -6.773], [-4.541, -10.263, -6.761], [-4.522, -7.104, -6.279], [-3.058, -0.939, -6.286], [-1.527, -7.085, -6.283], [-0.007, -0.947, -6.302], [-4.556, -10.785, -5.033], [-3.049, -4.641, -5.059], [-1.517, -10.783, -5.046], [0.003, -4.63, -5.029], [-4.557, -7.505, -4.484], [-3.038, -1.377, -4.484], [-1.519, -7.505, -4.484], [0.0, -1.377, -4.484], [-4.557, -2.371, -4.196], [-3.038, -8.498, -4.196], [-1.519, -2.371, -4.196], [0.0, -8.498, -4.196], [-4.557, -4.28, -3.866], [-3.038, -10.408, -3.866], [-1.519, -4.28, -3.866], [0.0, -10.408, -3.866], [-4.557, -6.171, -3.178], [-3.038, -0.043, -3.178], [-1.519, -6.171, -3.178], [0.0, -0.043, -3.178], [-4.557, -10.242, -2.462], [-3.038, -4.115, -2.462], [-1.519, -10.242, -2.462], [0.0, -4.115, -2.462], [-4.557, -12.133, -1.775], [-3.038, -6.005, -1.775], [-1.519, -12.133, -1.775], [0.0, -6.005, -1.775], [-4.557, -1.787, -1.445], [-3.038, -7.915, -1.445], [-1.519, -1.787, -1.445], [0.0, -7.915, -1.445], [-4.557, -8.908, -1.156], [-3.038, -2.78, -1.156], [-1.519, -8.908, -1.156], [0.0, -2.78, -1.156], [-4.557, -5.652, -0.616], [-3.038, -11.78, -0.616], [-1.519, -5.652, -0.616], [0.0, -11.78, -0.616], [-4.557, -9.376, 0.616], [-3.038, -3.248, 0.616], [-1.519, -9.376, 0.616], [0.0, -3.248, 0.616], [-4.557, -6.119, 1.156], [-3.038, -12.247, 1.156], [-1.519, -6.119, 1.156], [0.0, -12.247, 1.156], [-4.557, -0.985, 1.445], [-3.038, -7.113, 1.445], [-1.519, -0.985, 1.445], [0.0, -7.113, 1.445], [-4.557, -2.894, 1.775], [-3.038, -9.022, 1.775], [-1.519, -2.894, 1.775], [0.0, -9.022, 1.775], [-4.557, -4.785, 2.462], [-3.038, -10.913, 2.462], [-1.519, -4.785, 2.462], [0.0, -10.913, 2.462], [-4.557, -8.857, 3.178], [-3.038, -2.729, 3.178], [-1.519, -8.857, 3.178], [0.0, -2.729, 3.178], [-4.557, -10.747, 3.866], [-3.038, -4.619, 3.866], [-1.519, -10.747, 3.866], [0.0, -4.619, 3.866], [-4.557, -0.401, 4.196], [-3.038, -6.529, 4.196], [-1.519, -0.401, 4.196], [0.0, -6.529, 4.196], [-4.557, -7.522, 4.484], [-3.038, -1.394, 4.484], [-1.519, -7.522, 4.484], [0.0, -1.394, 4.484], [-4.557, -4.29, 5.068], [-3.036, -10.363, 5.037], [-1.523, -4.289, 5.063], [-0.002, -10.382, 5.029], [-4.498, -7.886, 6.279], [-3.02, -1.906, 6.277], [-1.579, -7.921, 6.248], [-0.011, -1.774, 6.324], [0.01, -10.991, 6.74], [-3.063, -10.845, 6.787], [-1.481, -4.696, 6.824], [-4.609, -4.697, 6.833], [-4.525, -11.89, 7.058], [-0.012, -5.72, 7.22], [-1.555, -11.803, 7.231], [-0.006, -7.691, 7.304], [-3.046, -5.538, 7.472], [-3.048, -7.532, 7.5], [-4.506, -1.502, 7.479], [-1.558, -1.469, 7.498], [0.014, -9.607, 7.976], [-3.09, -9.506, 8.129], [-1.376, -3.383, 8.165], [-4.653, -3.394, 8.174], [-1.502, -7.604, 8.708], [-3.033, -1.308, 8.85], [-4.794, -7.488, 8.849], [-6.062, -1.198, 8.984], [-1.466, -9.507, 9.156], [-6.065, -2.99, 9.555], [-4.566, -9.284, 9.556], [-2.937, -4.037, 9.672], [-4.606, -11.134, 9.726], [-0.264, -6.962, 10.022], [-1.611, -11.131, 10.217], [-3.18, -0.058, 10.243], [-1.529, -5.595, 10.393], [-5.992, -12.151, 10.436], [-0.273, -8.86, 10.61], [-4.822, -3.631, 10.856], [-1.36, -2.962, 10.934], [-3.367, -8.902, 11.012], [-5.189, -6.368, 11.391], [-0.637, -4.975, 12.228], [-4.116, -7.63, 12.243], [-1.569, -9.614, 12.247], [-4.378, -0.37, 12.381], [-4.376, -2.801, 12.538], [-1.465, -1.506, 12.593], [-2.511, -7.501, 14.022], [-5.907, -7.608, 14.046], [-2.633, -3.477, 14.136], [-0.087, -11.661, 14.023], [-6.022, -3.258, 14.324], [-4.235, -9.642, 15.186], [-4.248, -5.54, 15.304], [-4.182, -1.312, 15.343], [-1.175, -5.484, 15.412], [-1.266, -9.626, 15.34], [-2.724, -3.503, 16.876], [-2.75, -7.58, 16.832], [-2.694, -11.57, 16.749], [-5.58, -3.495, 16.953], [-5.667, -7.581, 16.817], [-5.734, -11.58, 16.736], [-4.171, -5.545, 18.282], [-4.211, -9.605, 18.236], [-4.158, -1.412, 18.241], [-1.152, -5.531, 18.267], [-1.182, -9.593, 18.225], [-1.152, -1.414, 18.104], [-5.692, -3.447, 19.733], [-5.696, -7.57, 19.625], [-5.653, -11.675, 19.582], [-2.648, -3.443, 19.706], [-2.717, -7.56, 19.692], [-2.735, -11.663, 19.636]]}, "structure_relaxed_in_r2scan": {"lattice_angstrom": [[-6.077, 0.0, 0.0], [0.0, -12.256, 0.0], [2.644, 6.044, 36.568]], "species": ["Pt", "Er", "Pt", "Pt", "Er", "Er", "Pt", "Pt", "Pt", "Pt", "Pt", "Pt", "Er", "Er", "Er", "Pt", "Pt", "Er", "Er", "O", "O", "O", "O", "O", "Ga", "Ga", "Ga", "Ga", "O", "O", "O", "Ga", "Ga", "Ga", "Ga", "O", "O", "O", "O", "O", "O", "O", "O", "Ga", "Ga", "Ga", "Ga", "O", "O", "O", "O", "Ga", "Ga", "Ga", "Ga", "O", "O", "O", "O", "O", "O", "O", "O", "Ga", "Ga", "Ga", "Ga", "O", "O", "O", "O", "Ga", "Ga", "Ga", "Ga", "O", "O", "O", "O", "O", "O", "O", "O", "Ga", "Ga", "Ga", "Ga", "O", "O", "O", "O", "Ga", "Ga", "Ga", "Ga", "O", "O", "O", "O", "O", "O", "O", "O", "Ga", "Ga", "Ga", "Ga", "O", "O", "O", "O", "Ga", "Ga", "Ga", "Ga", "O", "O", "O", "O", "O", "O", "O", "O", "Ga", "Ga", "Ga", "Ga", "O", "O", "O", "O", "Ga", "Ga", "Ga", "Ga", "O", "O", "O", "O", "O", "O", "O", "O", "Ga", "Ga", "Ga", "Ga", "O", "O", "O", "Ga", "O", "Ga", "Ga", "Ga", "O", "O", "O", "O", "O", "O", "O", "O", "Ga", "Ga", "Ga", "Er", "O", "Ga", "O", "Ga", "O", "Ga", "O", "O", "O", "O", "O", "Er", "Ga", "Er", "Pt", "Ga", "Er", "Pt", "Pt", "Pt", "Pt", "Pt", "Er", "Er", "Er", "Pt", "Pt", "Pt", "Pt", "Pt", "Pt", "Pt", "Pt", "Pt", "Pt", "Pt", "Er", "Er", "Er", "Pt", "Pt", "Pt", "Pt", "Pt", "Pt"], "cartesian_positions_angstrom": [[-3.926, -3.335, -15.683], [-0.791, -11.515, -15.597], [-3.803, -11.546, -15.577], [-3.808, -7.49, -15.688], [-0.804, -3.375, -15.563], [-0.778, -7.479, -15.483], [-2.506, -1.378, -14.347], [-2.588, -5.367, -14.397], [-5.281, -5.432, -14.252], [-5.021, -9.572, -14.175], [-5.42, -1.192, -14.11], [-2.27, -9.568, -14.064], [-4.153, -3.293, -12.832], [-3.62, -7.302, -12.71], [-3.481, -11.789, -12.643], [-0.469, -8.336, -12.367], [-1.142, -2.23, -12.325], [-0.381, -11.082, -12.087], [-1.083, -5.06, -12.144], [-1.984, -11.882, -10.981], [-2.896, -6.039, -10.863], [-4.789, -11.942, -10.791], [-5.973, -5.842, -10.569], [-4.321, -3.6, -10.356], [-6.006, -2.683, -10.286], [-4.922, -8.754, -10.315], [-2.66, -2.589, -10.317], [-1.71, -8.74, -10.308], [-3.289, -9.721, -9.974], [-0.243, -10.02, -9.881], [-1.384, -3.841, -9.687], [-4.376, -5.647, -9.659], [-3.141, -11.632, -9.525], [-1.399, -5.689, -9.317], [-6.042, -11.77, -9.269], [-3.024, -1.361, -8.885], [-4.594, -7.534, -8.842], [-6.057, -1.405, -8.832], [-1.55, -7.567, -8.79], [-3.07, -5.483, -8.158], [-1.556, -11.618, -8.117], [-4.53, -11.602, -8.075], [-6.073, -5.51, -7.975], [-1.553, -1.269, -7.434], [-3.056, -7.422, -7.46], [-4.543, -1.297, -7.437], [-6.054, -7.378, -7.409], [-4.574, -3.193, -7.193], [-3.025, -9.322, -7.118], [-6.062, -9.31, -7.117], [-1.554, -3.15, -7.051], [-3.062, -4.171, -6.821], [-1.505, -10.275, -6.796], [-0.029, -4.134, -6.777], [-4.542, -10.254, -6.764], [-4.532, -7.075, -6.255], [-3.058, -0.916, -6.264], [-1.537, -7.066, -6.259], [-0.003, -0.925, -6.276], [-4.557, -10.767, -5.017], [-3.048, -4.622, -5.04], [-1.516, -10.763, -5.031], [0.002, -4.613, -5.012], [-4.557, -7.505, -4.484], [-3.038, -1.377, -4.484], [-1.519, -7.505, -4.484], [0.0, -1.377, -4.484], [-4.557, -2.371, -4.196], [-3.038, -8.498, -4.196], [-1.519, -2.371, -4.196], [0.0, -8.498, -4.196], [-4.557, -4.28, -3.866], [-3.038, -10.408, -3.866], [-1.519, -4.28, -3.866], [0.0, -10.408, -3.866], [-4.557, -6.171, -3.178], [-3.038, -0.043, -3.178], [-1.519, -6.171, -3.178], [0.0, -0.043, -3.178], [-4.557, -10.242, -2.462], [-3.038, -4.115, -2.462], [-1.519, -10.242, -2.462], [0.0, -4.115, -2.462], [-4.557, -12.133, -1.775], [-3.038, -6.005, -1.775], [-1.519, -12.133, -1.775], [0.0, -6.005, -1.775], [-4.557, -1.787, -1.445], [-3.038, -7.915, -1.445], [-1.519, -1.787, -1.445], [0.0, -7.915, -1.445], [-4.557, -8.908, -1.156], [-3.038, -2.78, -1.156], [-1.519, -8.908, -1.156], [0.0, -2.78, -1.156], [-4.557, -5.652, -0.616], [-3.038, -11.78, -0.616], [-1.519, -5.652, -0.616], [0.0, -11.78, -0.616], [-4.557, -9.376, 0.616], [-3.038, -3.248, 0.616], [-1.519, -9.376, 0.616], [0.0, -3.248, 0.616], [-4.557, -6.119, 1.156], [-3.038, -12.247, 1.156], [-1.519, -6.119, 1.156], [0.0, -12.247, 1.156], [-4.557, -0.985, 1.445], [-3.038, -7.113, 1.445], [-1.519, -0.985, 1.445], [0.0, -7.113, 1.445], [-4.557, -2.894, 1.775], [-3.038, -9.022, 1.775], [-1.519, -2.894, 1.775], [0.0, -9.022, 1.775], [-4.557, -4.785, 2.462], [-3.038, -10.913, 2.462], [-1.519, -4.785, 2.462], [0.0, -10.913, 2.462], [-4.557, -8.857, 3.178], [-3.038, -2.729, 3.178], [-1.519, -8.857, 3.178], [0.0, -2.729, 3.178], [-4.557, -10.747, 3.866], [-3.038, -4.619, 3.866], [-1.519, -10.747, 3.866], [0.0, -4.619, 3.866], [-4.557, -0.401, 4.196], [-3.038, -6.529, 4.196], [-1.519, -0.401, 4.196], [0.0, -6.529, 4.196], [-4.557, -7.522, 4.484], [-3.038, -1.394, 4.484], [-1.519, -7.522, 4.484], [0.0, -1.394, 4.484], [-4.556, -4.305, 5.052], [-3.037, -10.384, 5.022], [-1.522, -4.309, 5.051], [-0.002, -10.397, 5.01], [-4.503, -7.925, 6.252], [-3.02, -1.923, 6.256], [-1.587, -7.929, 6.234], [-0.003, -1.804, 6.297], [0.007, -10.998, 6.74], [-3.062, -10.849, 6.793], [-1.484, -4.718, 6.832], [-4.598, -4.7, 6.839], [-4.525, -11.902, 7.01], [-0.002, -5.735, 7.181], [-1.558, -11.838, 7.156], [-0.008, -7.721, 7.293], [-3.044, -5.571, 7.43], [-3.066, -7.553, 7.509], [-4.5, -1.511, 7.483], [-1.552, -1.491, 7.492], [-0.022, -9.616, 7.946], [-3.077, -9.51, 8.112], [-1.38, -3.397, 8.156], [-4.617, -3.407, 8.174], [-1.492, -7.596, 8.695], [-3.024, -1.307, 8.821], [-4.774, -7.524, 8.802], [-6.047, -1.209, 8.921], [-1.467, -9.494, 9.169], [-6.047, -2.985, 9.545], [-4.548, -9.286, 9.596], [-2.897, -3.977, 9.718], [-4.601, -11.132, 9.693], [-0.254, -6.945, 9.998], [-1.584, -11.12, 10.172], [-3.157, -0.051, 10.245], [-1.482, -5.532, 10.34], [-5.986, -12.155, 10.425], [-0.26, -8.845, 10.6], [-4.813, -3.632, 10.834], [-1.345, -2.918, 10.909], [-3.319, -8.894, 10.996], [-5.112, -6.339, 11.274], [-0.507, -4.953, 12.136], [-4.093, -7.585, 12.247], [-1.542, -9.581, 12.247], [-4.372, -0.367, 12.351], [-4.378, -2.786, 12.541], [-1.474, -1.512, 12.614], [-2.48, -7.479, 13.987], [-5.916, -7.566, 13.963], [-2.629, -3.48, 14.085], [-0.074, -11.678, 13.959], [-6.04, -3.276, 14.26], [-4.246, -9.55, 15.206], [-4.244, -5.547, 15.295], [-4.195, -1.33, 15.318], [-1.17, -5.451, 15.395], [-1.294, -9.66, 15.236], [-2.773, -3.493, 16.81], [-2.756, -7.554, 16.745], [-2.699, -11.576, 16.644], [-5.586, -3.492, 16.88], [-5.722, -7.535, 16.722], [-5.783, -11.578, 16.628], [-4.195, -5.554, 18.2], [-4.238, -9.579, 18.108], [-4.185, -1.381, 18.126], [-1.179, -5.498, 18.185], [-1.206, -9.576, 18.095], [-1.175, -1.423, 17.968], [-5.717, -3.437, 19.63], [-5.73, -7.562, 19.509], [-5.697, -11.658, 19.432], [-2.692, -3.428, 19.591], [-2.729, -7.541, 19.585], [-2.742, -11.647, 19.494]]}}], "notes_on_the_results": {"notes": ["in cells 1 and 2 one or more of the contact's atoms have at least four O neighbours, as in their oxide, which the mixed layer's thickness can miss; the barrier is that of this reacted interface", "at electron barriers under 0.31 eV the Fermi level is inside r²SCAN's own conduction band, whose electrons may hold the barrier up", "in all of its cells the two crystals have mixed, so the interface isn't abrupt: the barrier there is that of the mixed layer found, and not of the contact's own crystal and face, and the interface energy includes the heat of that reaction, as far as this thin cell and short search let it go", "the search could add or remove atoms at the chemical potentials given, as if from a reservoir, and the interface energy includes what that gained; had the two crystals been their only source, with pure elements left over, the same cells would give 1.95 J/m², or less if those elements reacted in turn", "the valence edge is the highest level on the k-mesh, without spin–orbit coupling, so the gap and the hole barrier may be a little over this method's converged values"]}, "run_times": ["structure search with the learned potential PET-MAD, 2 runs (212 to 215 atoms): 874 to 1,457 s each on 16 vCPUs (AMD EPYC).", "r²SCAN relaxation in our DFT code, 2 runs (212 to 215 atoms): 539 to 813 s each on 16 vCPUs (Intel Xeon).", "r²SCAN single point in our DFT code (215 atoms): 3,246 s on 16 vCPUs (Intel Xeon).", "r²SCAN single point in our DFT code (212 atoms): 379 s on 16 vCPUs (Intel Xeon)."]}